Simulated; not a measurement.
{"material": "amorphous Sn₆₂Zn₃₈ oxide", "family": "amorphous oxide semiconductors", "design": {"base": "Zn", "second": "Sn", "second_percent": 62, "third": null, "third_percent": 0, "fourth": null, "fourth_percent": 0}, "nominal_atomic_percent": {"O": 61.83, "Sn": 23.66, "Zn": 14.5}, "method": "One cell of this glass, which learned potentials quenched from the melt and DFT then relaxed. One cell's values scatter about the glass's. Springs kept the hot anions from pairing. So fast a quench leaves more disorder than a real glass has, and the composition may really crystallise or unmix. VASP then calculated the cells in r²SCAN+rVV10 at one k-point, without spin. A cell counts as relaxed if no force is over 0.15 eV/Å. A learned potential proposes how the ions follow a strain or a field, and directions in which it slides are pinned. That can leave one cell's modulus a fifth too high. The moduli are Voigt's averages, an upper bound. Neighbours are counted within 1.32 times the cation's usual distance to its three nearest anions, and their means are over the cations. The mean bond length averages each kind of bond's median. The formation energy is from the elements' crystals and molecules, whose runs had their own cutoff and k-meshes, with no correction. The electrons' responses are plain r²SCAN's. ε∞ is from our DFT code, by perturbation theory on a 3×3×3 mesh, with the cells as VASP had relaxed them. The ions' part of κ is VASP's, with Born charges from a finite field at one k-point. The spectrum is VASP's, of independent electrons on a 3×3×3 mesh, with the empty bands raised by HSE06's shift. Tauc's line is fitted where α is 30,000 to 200,000 per cm, and no gap is given where it ends well below the cells' lowest transitions. The index is at 633 nm, from our DFT code's ε∞, with that spectrum's dispersion.", "check_against_measurements": {"summary": "Against measurements on dense films and bulk glasses of oxides and oxynitrides, this method's mean error, and its root-mean-square error in a change, were: density 1% low and 5% (45 cases); Young's modulus 18% low and 21% (29 cases); index 1% high and 3% (34 cases); dielectric constant κ 3% low and 37% (76 cases); Tauc gap 13% low and 23% (31 cases, and 1 with no value). Over amorphous materials of all sorts, they were 1% high and 2% for 50 bond lengths, and 1% high and 13% for 53 coordination numbers. No formation energy or thermal conductivity was compared. Those cases had ε∞ from VASP's finite field at one k-point, so the index and κ with our DFT code's ε∞ haven't been compared with measurements.", "properties": {"density": {"bar": "met", "least_change_taken_as_resolved": "12%"}, "Young's modulus": {"bar": "missed, with an error in a change of 21% (23% among films), against a bar of 11% and 64% for predicting no change", "least_change_taken_as_resolved": "26%"}, "refractive index": {"bar": "missed, with an error in a change of 4.1% among films, against a bar of 3.5% and 19% for predicting no change", "least_change_taken_as_resolved": "7%"}, "dielectric constant κ": {"bar": "missed, with an error in a change of 37% (45% among films), against a bar of 15% and 90% for predicting no change", "least_change_taken_as_resolved": "57%"}, "mean bond length": {"bar": "missed, with an error in a change of 2.7% among films, against a bar of 2% and 22% for predicting no change", "least_change_taken_as_resolved": "4%"}, "mean coordination number": {"bar": "missed, with an error in a change of 13% (15% among films), against a bar of 10% and 69% for predicting no change", "least_change_taken_as_resolved": "17%"}}}, "atoms_in_the_cell": {"O": 63, "Sn": 24, "Zn": 15}, "density_g_per_cm3": 6.146, "youngs_modulus_gpa": 96.894, "mean_coordination": 5.179, "mean_bond_length_angstrom": 2.044, "formation_energy_ev_per_atom": -1.684, "static_dielectric_constant": 15.061, "refractive_index": 2.109, "bulk_modulus_gpa": 100.042, "shear_modulus_gpa": 36.193, "electronic_dielectric_constant": 4.203, "hse06_gap_between_levels_at_gamma_ev": 2.182, "failures": [], "structure_from_the_learned_potential": {"cubic_cell_side_angstrom": 10.954, "positions_angstrom": {"O": [[8.668, 0.048, 9.781], [9.629, 1.49, 0.624], [4.743, 7.807, 0.334], [9.582, 9.107, 7.964], [2.912, 3.694, 2.869], [1.098, 2.73, 7.652], [7.054, 4.845, 7.114], [3.338, 3.339, 5.516], [0.757, 5.423, 4.232], [2.85, 5.545, 9.895], [0.589, 5.061, 1.644], [1.736, 10.081, 1.709], [5.68, 6.711, 3.997], [9.074, 2.903, 8.941], [0.919, 1.929, 1.793], [7.161, 9.012, 1.695], [5.502, 3.906, 0.422], [8.891, 1.244, 6.726], [2.545, 8.718, 9.936], [7.603, 7.849, 8.998], [7.173, 6.287, 1.754], [3.834, 1.117, 2.588], [2.001, 8.09, 7.026], [9.623, 3.762, 6.475], [6.697, 10.365, 6.899], [8.85, 9.844, 4.89], [2.91, 6.558, 4.662], [9.447, 5.738, 8.126], [6.02, 5.579, 9.757], [9.92, 7.367, 2.672], [8.532, 1.174, 3.623], [6.585, 2.229, 8.987], [0.654, 10.696, 6.865], [3.985, 5.858, 7.192], [0.655, 6.989, 9.44], [6.385, 7.405, 6.413], [6.364, 10.697, 3.945], [0.634, 1.505, 4.58], [1.286, 5.396, 7.259], [9.063, 6.266, 10.825], [3.49, 2.381, 0.242], [9.706, 3.505, 2.793], [1.057, 0.406, 10.256], [8.378, 3.571, 0.618], [6.783, 1.273, 1.016], [0.99, 8.939, 4.788], [3.149, 10.827, 7.962], [4.032, 9.103, 5.353], [4.161, 5.844, 1.938], [6.083, 10.208, 9.676], [9.801, 8.728, 10.818], [6.127, 3.366, 3.158], [8.417, 5.487, 4.39], [1.801, 7.422, 1.962], [3.382, 0.62, 5.257], [10.202, 7.266, 5.952], [4.017, 2.812, 8.112], [4.521, 7.969, 8.365], [0.335, 3.982, 10.172], [4.318, 9.031, 2.604], [3.968, 10.519, 0.224], [6.467, 2.134, 5.961], [10.05, 10.206, 2.124]], "Sn": [[10.593, 4.084, 8.276], [9.666, 7.383, 9.184], [7.732, 2.944, 7.377], [9.996, 5.415, 3.229], [8.627, 7.673, 1.196], [2.42, 9.999, 6.208], [2.402, 0.882, 0.914], [10.286, 9.308, 6.079], [7.573, 0.468, 5.421], [4.601, 7.174, 5.615], [4.578, 3.012, 1.932], [4.441, 10.575, 3.867], [7.671, 9.824, 8.47], [5.552, 7.431, 2.148], [7.957, 1.92, 10.415], [1.152, 6.796, 5.678], [2.804, 4.071, 7.239], [6.226, 6.508, 8.119], [3.014, 8.707, 0.974], [10.301, 10.645, 0.109], [2.608, 7.083, 8.665], [2.369, 5.626, 2.837], [10.56, 3.273, 0.952], [4.213, 9.744, 9.254]], "Zn": [[1.055, 5.718, 10.82], [4.468, 5.643, 10.926], [2.241, 2.398, 4.215], [7.753, 2.52, 2.441], [0.472, 8.838, 2.804], [4.598, 2.04, 6.329], [7.355, 5.073, 0.083], [6.028, 10.523, 0.653], [6.695, 5.07, 3.729], [8.74, 5.675, 6.264], [8.184, 10.263, 2.939], [4.896, 2.925, 9.786], [10.479, 1.094, 3.104], [1.413, 0.932, 8.411], [10.51, 2.067, 5.977]]}}, "structure_relaxed_by_dft": {"cubic_cell_side_angstrom": 10.933, "positions_angstrom": {"O": [[8.659, 0.047, 9.775], [9.622, 1.486, 0.63], [4.729, 7.809, 0.312], [9.573, 9.088, 7.948], [2.919, 3.689, 2.867], [1.094, 2.718, 7.634], [7.037, 4.828, 7.11], [3.326, 3.348, 5.512], [0.749, 5.412, 4.226], [2.847, 5.515, 9.845], [0.594, 5.052, 1.639], [1.704, 10.065, 1.683], [5.662, 6.719, 3.974], [9.057, 2.901, 8.935], [0.925, 1.933, 1.8], [7.134, 8.994, 1.68], [5.509, 3.891, 0.425], [8.872, 1.208, 6.745], [2.537, 8.708, 9.91], [7.59, 7.834, 8.987], [7.153, 6.274, 1.742], [3.831, 1.108, 2.574], [1.993, 8.081, 7.008], [9.597, 3.735, 6.459], [6.673, 10.332, 6.885], [8.82, 9.816, 4.878], [2.908, 6.545, 4.652], [9.44, 5.735, 8.104], [6.01, 5.585, 9.743], [9.897, 7.353, 2.669], [8.513, 1.179, 3.642], [6.576, 2.207, 8.972], [0.639, 10.684, 6.854], [3.985, 5.85, 7.172], [0.66, 6.983, 9.419], [6.396, 7.389, 6.387], [6.35, 10.668, 3.936], [0.646, 1.479, 4.586], [1.283, 5.389, 7.245], [9.067, 6.242, 10.809], [3.478, 2.388, 0.233], [9.697, 3.484, 2.802], [1.055, 0.416, 10.232], [8.378, 3.57, 0.624], [6.766, 1.276, 1.027], [0.991, 8.931, 4.775], [3.147, 10.809, 7.936], [4.025, 9.093, 5.346], [4.145, 5.848, 1.917], [6.08, 10.186, 9.659], [9.779, 8.714, 10.798], [6.111, 3.357, 3.168], [8.394, 5.488, 4.378], [1.793, 7.407, 1.96], [3.365, 0.631, 5.237], [10.181, 7.253, 5.934], [4.004, 2.787, 8.104], [4.515, 7.961, 8.332], [0.346, 3.97, 10.147], [4.288, 9.012, 2.6], [3.958, 10.513, 0.219], [6.454, 2.121, 5.953], [10.015, 10.183, 2.125]], "Sn": [[10.571, 4.075, 8.257], [9.651, 7.373, 9.169], [7.721, 2.929, 7.362], [9.971, 5.4, 3.224], [8.61, 7.656, 1.19], [2.404, 9.99, 6.189], [2.397, 0.889, 0.908], [10.26, 9.29, 6.062], [7.556, 0.462, 5.413], [4.6, 7.17, 5.6], [4.578, 2.996, 1.927], [4.43, 10.555, 3.857], [7.666, 9.811, 8.455], [5.536, 7.431, 2.124], [7.945, 1.917, 10.407], [1.151, 6.777, 5.67], [2.802, 4.063, 7.245], [6.213, 6.499, 8.098], [2.995, 8.694, 0.967], [10.296, 10.623, 0.121], [2.602, 7.078, 8.644], [2.365, 5.615, 2.833], [10.548, 3.271, 0.951], [4.211, 9.73, 9.234]], "Zn": [[1.056, 5.711, 10.798], [4.457, 5.614, 10.895], [2.236, 2.394, 4.21], [7.75, 2.533, 2.462], [0.461, 8.821, 2.803], [4.585, 2.028, 6.316], [7.342, 5.057, 0.075], [6.016, 10.503, 0.657], [6.673, 5.075, 3.705], [8.71, 5.676, 6.251], [8.156, 10.253, 2.922], [4.89, 2.887, 9.777], [10.451, 1.104, 3.115], [1.414, 0.926, 8.391], [10.512, 2.021, 6.004]]}}, "run_times": ["melt and quench on the learned potential PET-MAD-S 1.6, 5 runs (100 to 102 atoms): 2,978 to 4,493 s each on 16 vCPUs (AMD EPYC, Intel Xeon).", "r²SCAN response to a field in our DFT code, 4 runs (100 to 102 atoms): 28 to 34 s each on one H100."]}